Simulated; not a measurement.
{"formula": "Gd3MnAlS7", "space_group": "P6_3", "property": "lattice thermal conductivity", "of": {"temperature_K": 300}, "method": {"name": "the phonons' Boltzmann equation with three-phonon, four-phonon and isotope scattering but none by spins, and wave-like tunnelling between branches, on forces from r²SCAN", "program": "The DFT code, phono3py 4.13 and FourPhonon 1.3, with our own scripts for the force constants", "known_error": "In our test of r²SCAN near 300 K on 44 crystals that are bonded in three dimensions, it lay typically 13% above single crystals' measured values and 50% above polycrystals', and one in ten was off by a factor of 2. None of those was a metal or a magnet, or held hydrogen."}, "notes": ["The crystal is taken as perfectly ordered, and any mixing of its elements on one kind of site, as in a solid solution, would usually lower the conductivity, and greatly if their masses differ widely.", "The conductivity is a mean over directions, for the perfect lattice as it is at 0 K, whether or not that survives to this temperature.", "The force constants were fitted to the forces in 30 randomly displaced supercells, with Born charges found by perturbation theory with PBEsol+U, on the crystal as relaxed in that, with a U of 3.9 eV on Mn.", "The strongest bonds set the cubic forces' share, which says little of a loosely held atom.", "The carriers' medians are weighted by the heat that each mode carries, and that of the free path needn't be the product of the other two. These medians follow whichever modes still carry the heat, so more scattering can raise them.", "Branches are counted from the lowest at each wavevector.", "The phonons' mesh has 225 wavevectors, and a listed mode's share of the heat is that of all its equivalent wavevectors together. The modes nearest Γ also stand for the longer waves that the mesh misses, so their shares, and those of the lowest frequencies, depend on the mesh.", "Tunnelling between branches is in the conductivity, and is left out of the shares of the heat and of the medians.", "An element's sites are numbered in the order in which the structure lists them.", "The heat capacity and the diffusivity too are the vibrations' alone.", "Wavevectors q are in the reciprocal axes of the conventional cell.", "The remaining notes are on the crystal's structure and ground state.", "r²SCAN can choose the wrong magnetic order, or give one to a crystal that really has none."], "caution": "The crystal's structure or ground state is in some doubt; see the notes after the results.", "structure": {"cell": {"a": 9.764, "c": 6.155}, "sites": [["Gd", "6c", 0.1512, 0.3791, 0], ["Mn", "2a", 0, 0, 0.3169], ["Al", "2b", "1/3", "2/3", 0.423], ["S", "2b", "1/3", "2/3", 0.7856], ["S", "6c", 0.1016, 0.2407, 0.582], ["S", "6c", 0.0941, 0.5732, 0.27]], "relaxed_in": "r²SCAN", "starting_structure": "a calculated one from the Materials Project"}, "values": {"conductivity_W_per_m_K": 1.8, "conductivity_by_axis_W_per_m_K": {"a": 1.5, "b": 1.5, "c": 2.3}, "isotopically_pure_conductivity_W_per_m_K": 1.8, "conductivity_in_100_nm_grains_W_per_m_K": 1.2, "conductivity_by_axis_within_one_100_nm_grain_W_per_m_K": {"a": 1.0, "b": 1.0, "c": 1.6}, "frequency_below_which_heat_is_carried_in_100_nm_grains_cm-1": {"50%": 40, "90%": 110}, "percent_of_heat_by_the_lowest_three_branches_in_100_nm_grains": 74, "lattice_thermal_diffusivity_mm2_per_s": 0.99, "isochoric_heat_capacity_MJ_per_m3_K": 1.78, "heat_carriers": {"median_free_path_nm": 43, "median_speed_km_per_s": 2.3, "median_lifetime_ps": 16, "percent_of_heat_capacity_that_carries_half_the_heat": 0.49}, "frequency_below_which_heat_is_carried_cm-1": {"50%": 35, "90%": 75}, "percent_of_heat_by_frequency_cm-1": {"0 to 40": 62, "40 to 60": 23, "60 to 80": 7, "80 to 100": 2, "100 to 120": 1, "120 to 140": 1, "over 140": 5}, "percent_of_heat_by_branch": {"1": 31, "2": 26, "3": 25, "4": 3, "5": 1, "6": 1, "7 to 72": 12}, "modes_that_carry_the_most_heat": [{"branch": 3, "at": "q = (1/5, 0, 0)", "equivalent_wavevectors": 6, "frequency_cm-1": 35, "speed_km_per_s": 3.8, "lifetime_ps": 21, "percent_of_heat": 8.4}, {"branch": 3, "at": "q = (0, 0, 1/9)", "equivalent_wavevectors": 2, "frequency_cm-1": 27, "speed_km_per_s": 4.4, "lifetime_ps": 57, "percent_of_heat": 7.8}, {"branch": 1, "at": "q = (1/5, 0, 1/9)", "equivalent_wavevectors": 12, "frequency_cm-1": 24, "speed_km_per_s": 2.3, "lifetime_ps": 34, "percent_of_heat": 7.7}, {"branch": 3, "at": "q = (1/5, 0, 1/9)", "equivalent_wavevectors": 12, "frequency_cm-1": 45, "speed_km_per_s": 3.6, "lifetime_ps": 12, "percent_of_heat": 6.8}, {"branch": 2, "at": "q = (1/5, 0, 1/9)", "equivalent_wavevectors": 12, "frequency_cm-1": 27, "speed_km_per_s": 2.5, "lifetime_ps": 22, "percent_of_heat": 6.0}, {"branch": 2, "at": "q = (1/5, 0, 0)", "equivalent_wavevectors": 6, "frequency_cm-1": 22, "speed_km_per_s": 2.7, "lifetime_ps": 28, "percent_of_heat": 5.6}, {"branch": 1, "at": "q = (1/5, 0, 0)", "equivalent_wavevectors": 6, "frequency_cm-1": 21, "speed_km_per_s": 2.5, "lifetime_ps": 31, "percent_of_heat": 5.5}, {"branch": 1, "at": "q = (1/5, 0, 2/9)", "equivalent_wavevectors": 12, "frequency_cm-1": 35, "speed_km_per_s": 2.3, "lifetime_ps": 20, "percent_of_heat": 3.9}], "heat_capacity_weighted_anharmonic_linewidth_percent_of_frequency": 2.4, "cubic_forces_at_classical_thermal_displacements_percent_of_harmonic": 17, "four_phonon_percent_of_heat_carrying_phonons_scattering": 5, "tunnelling_percent_of_conductivity": 12}, "ground_state": {"method": "r²SCAN", "program": "dft", "energy_above_hull_meV_per_atom": 2, "magnetic_order": "antiferromagnetic"}, "notes_on_the_results": {"notes": ["The forces are those of the antiferromagnetic state that was calculated, at 0 K. Its spins then have less symmetry than the crystal, so the fit averages the force constants over their domains, and misses the harmonic forces by 0.5%. Heat that the spins carry is left out, and so is their scattering of phonons. That scattering would lower the lattice's part, above all where the spins are disordered. In our test at 300 K, MnF₂, MnO and MnTe, and NiO and Fe₂O₃ with a U, came out at 0.7 to 1.4 times their measured conductivities, but Cr₂O₃ at 3.4 times.", "The conductivity would be 5% higher without four-phonon scattering, and unchanged in the relaxation-time approximation.", "Our own correction for the longest sound waves, which phono3py's mesh samples poorly, gives 18% of the conductivity.", "The grains' walls are taken to scatter every phonon. The conductivity in grains includes 0.22 W/(m K) of tunnelling, which was calculated again with the walls' scattering added to the modes' widths. The values by axis within one grain include tunnelling.", "Tunnelling isn't calculated again for the mean values without four-phonon scattering and with one isotope of each element, but is held at 0.22 W/(m K).", "By the fitted force constants, the lowest optical mode at Γ is 49 cm⁻¹, moving the atoms mostly perpendicular to c, with 89% of its kinetic energy on Gd and 11% on S; and the lowest mode of the waves that double the cell, at M, is 43 cm⁻¹, moving the atoms mostly perpendicular to c, with 79% of its kinetic energy on Gd and 18% on S (10% on S3). A mode can be low because its atoms are heavy, so these shares needn't show which atom is held most loosely.", "A separate calculation of its harmonic spectrum, by frozen waves, found no imaginary mode at its own wavevectors.", "The remaining notes are on the crystal's structure and ground state.", "Without a U, the gap in r²SCAN of a compound with moments on an open d shell can be several times too narrow."]}, "run_times": {"this_property": ["Drawing of randomly displaced supercells: 2 s on 4 vCPUs (AMD EPYC).", "r²SCAN single point, 32 runs (spin-polarised): from 61 s (144 atoms, 2 k-points) to 4.1 min (144 atoms, 2×2×2 k-mesh) on 16 vCPUs (AMD EPYC), summing to 70 min.", "r²SCAN single point, 2 runs (240 atoms, 2×2×2 k-mesh, spin-polarised): 5.6 to 5.8 min each on 32 vCPUs (Intel Xeon).", "PBEsol+U single point, 2 runs (48 atoms, spin-polarised): 20 s (12 k-points) and 43 s (40 k-points) on 16 vCPUs (AMD EPYC).", "PBEsol+U relaxation (48 atoms, 12 k-points, spin-polarised, 7 steps): 47 s on 16 vCPUs (AMD EPYC).", "PBEsol+U single point with band energies, 3 runs (48 atoms, 40 k-points, spin-polarised): from 79 s (bands at 18 k-points) to 2.4 min (bands at 45 k-points) on 16 vCPUs (AMD EPYC), summing to 5.9 min.", "PBEsol+U DFPT permittivity and Born charges with their ground state (48 atoms, 30 k-points, further k-points of its own for the field's response, spin-polarised): 4.5 min on 16 vCPUs (AMD EPYC).", "phono3py and FourPhonon, phonon Boltzmann transport with three-phonon scattering and randomly sampled four-phonon processes, after a fit of force constants to given forces (24 atoms, 225 three-phonon q-points): 4.0 min on 16 vCPUs (AMD EPYC).", "Together these used 29 vCPU-hours."]}}